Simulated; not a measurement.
{"formula": "Ba2TeCl2", "space_group": "P-3m1", "property": "relaxed structure and formation energy", "method": {"name": "r²SCAN+rVV10", "program": "dft"}, "notes": ["A learned potential took the relaxation's first steps, and DFT finished it. No distortion of lower symmetry was looked for, except any that an order of spins or orbitals brings, so the crystal may be unstable against one.", "The values with spin–orbit coupling rest on a further run, with no atom moved. All the others leave it out.", "The hull is built from a list of measured and predicted phases of these elements, in the same method. Most of those were relaxed by a learned potential and then loosely by DFT, which in a few left the potential's cell as it was.", "The formation energy is relative to bcc Ba, trigonal Te and Cl₂ molecules.", "Our list of phases has no other structure of this formula, so none was compared.", "The gap in r²SCAN+rVV10 is typically 20 to 30% too narrow, by our tests.", "With spin–orbit coupling a gap in r²SCAN+rVV10 is usually too narrow, so it needn't be nearer the real one than the gap without."], "structure": {"cell": {"a": 5.047, "c": 8.3}, "sites": [["Ba", "2d", "1/3", "2/3", 0.2409], ["Te", "1a", 0, 0, 0], ["Cl", "2d", "1/3", "2/3", 0.6252]], "relaxed_in": "r²SCAN+rVV10", "before_relaxation": {"source": "a calculated one, made by putting other elements into a structure from the Materials Project or the Crystallography Open Database and relaxing it with the learned potential PET-OMat", "space_group": "P-3m1", "cell": {"a": 5.12, "c": 8.405}, "sites": [["Ba", "2d", "1/3", "2/3", 0.2396], ["Te", "1a", 0, 0, 0], ["Cl", "2d", "1/3", "2/3", 0.6262]]}}, "values": {"formation_energy_eV_per_atom": -2.646, "energy_above_hull_meV_per_atom": 18, "cohesive_energy_eV_per_atom": 4.56, "band_gap_eV": 3.22, "gap_is_direct": false, "least_direct_gap_eV": 3.5, "density_g_per_cm3": 4.29, "volume_Å3_per_atom": 36.61, "magnetic_order": "none", "formation_energy_with_spin_orbit_eV_per_atom": -2.643, "band_gap_with_spin_orbit_eV": 3.0, "least_direct_gap_with_spin_orbit_eV": 3.32, "dimensions_of_bonding": 3, "is_polar": false, "nearest_neighbours_Å": {"Ba–Cl": 3.12, "Ba–Te": 3.53}, "neighbours": {"Ba": "4 Cl (3 at 3.12 and 1 at 3.19 Å) and 3 Te at 3.53 Å", "Te": "6 Ba at 3.53 Å", "Cl": "4 Ba (3 at 3.12 and 1 at 3.19 Å)"}, "lowest_mixture_of_other_formulas": [{"formula": "BaCl2", "space_group": "Pnma", "share_of_atoms": 0.6, "formation_energy_eV_per_atom": -3.03, "structure_is_from": "the Materials Project"}, {"formula": "BaTe", "space_group": "Fm-3m", "share_of_atoms": 0.4, "formation_energy_eV_per_atom": -2.114, "structure_is_from": "the Materials Project"}], "energy_above_that_mixture_meV_per_atom": 18}, "notes_on_the_results": {"notes": ["Through its 3 Te and 4 Cl, Ba shares edges with 12 Ba, and corners with 3 Ba.", "The relaxed crystal is itself among the listed phases, one from Alexandria.", "No moments survive from a start with parallel spins.", "The band gap is indirect, from A to M. The least direct gap lies at M."], "on_the_method": {"known_error": "On compounds with a large volume per atom in our tests, it missed measured formation enthalpies by 0.06 eV per atom and volumes by 1.7% on average. Its competing phases and elements may have used any of our builds. Put on one zero, their energies agreed within 0.13 meV per atom in nine of ten, but about one magnetic run in fifty ended in another state."}}, "run_times": {"relaxation_and_ground_state": ["The learned potential PET-MAD, first guess at the structure, which DFT may not use (5 atoms): 15 s on 4 vCPUs (AMD EPYC).", "r²SCAN+rVV10 single point, 2 runs (5 atoms): 3 s (36 k-points) and 5 s (75 k-points, spin-polarised) on 4 vCPUs (AMD EPYC).", "r²SCAN+rVV10 relaxation (5 atoms, 75 k-points, 5 steps): 6 s on 16 vCPUs (AMD EPYC).", "r²SCAN+rVV10 relaxation (5 atoms, 243 k-points, 2 steps): 10 s on 4 vCPUs (Intel Xeon 6975P-C).", "r²SCAN+rVV10 single point with band energies, 3 runs (5 atoms, 75 k-points): from 5 s (bands at 65 k-points) to 9 s (bands at 20 k-points) on 4 vCPUs (Intel Xeon), summing to 19 s.", "r²SCAN+rVV10+SOC single point with band energies, 2 runs (5 atoms, 36 k-points): 10 s (bands at 10 k-points) and 28 s (with a search for the band edges over many further k-points) on 4 vCPUs (Intel Xeon).", "Together these used 7.6 vCPU-minutes."]}}